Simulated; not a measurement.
{"formula": "Ba2EuSbO6", "space_group": "Fm-3m", "property": "band gap", "method": {"name": "HSE06, without phonons or spin–orbit coupling", "program": "dft", "known_error": "We have no test on trivalent europium, whose empty 4f level may set the gap, and in our tests on three chalcogenides of divalent europium, whose gaps start from 4f levels, HSE06 was 1 to 1.5 eV narrower than the measured gap."}, "notes": ["The least direct gap is taken within one spin.", "Spin–orbit coupling, which is left out, splits a partly filled f shell, and may change this gap markedly.", "The remaining notes are on the crystal's structure and ground state.", "r²SCAN puts Eu's filled 4f levels too high, which narrows the gap of a compound of divalent Eu or closes it, and its volume can be 5% too small. It also binds trivalent Eu too weakly, by about 0.6 eV for each Eu atom beyond its usual error, in our test against measurement.", "r²SCAN can choose the wrong magnetic order, or give one to a crystal that really has none."], "caution": "The crystal's structure or ground state is in some doubt; see the notes after the results.", "structure": {"cell": {"a": 8.514}, "sites": [["Ba", "8c", 0.25, 0.25, 0.25], ["Eu", "4a", 0, 0, 0], ["Sb", "4b", 0.5, 0.5, 0.5], ["O", "24e", 0.2663, 0, 0]], "relaxed_in": "r²SCAN", "starting_structure": "a measured one from the Crystallography Open Database"}, "values": {"band_gap_eV": 3.61, "gap_type": "indirect", "valence_top_at": "Γ", "conduction_bottom_at": "L", "least_direct_gap_eV": 3.69, "least_direct_gap_at": "L", "band_gap_with_spin_orbit_eV": null}, "ground_state": {"method": "r²SCAN", "program": "dft", "energy_above_hull_meV_per_atom": 0, "band_gap_eV": 0.43, "band_gap_with_spin_orbit_eV": 0.41, "magnetic_order": "ferromagnetic", "kind_of_order_is_decided_in_this_method": false}, "notes_on_the_results": {"notes": ["Both edges belong to the majority spin.", "HSE06 with spin–orbit coupling isn't set up here for magnets. The change that the coupling makes in r²SCAN would leave a gap of 3.59 eV, but what it does to this partly filled shell there needn't hold in HSE06.", "The remaining notes are on the crystal's structure and ground state.", "Its Eu has a moment of about 6 μB, which marks it as trivalent, or nearly so. The real trivalent ion has no moment in its ground state, since its orbital moment, which is left out here, cancels its spin. r²SCAN also puts its one empty majority-spin 4f level at or just above the Fermi level, which closes any real gap or makes it far too narrow.", "The magnetic order is undecided, since the lowest states are too close to rank with confidence.", "The gap depends on the order: in r²SCAN and on the same k-points, another state, with opposed spins and no net moment, has a gap that is 0.15 eV wider.", "A distortion to a lower symmetry strains the crystal by up to 0.3%, which is averaged out in the structure that is given."]}, "run_times": {"this_property": ["HSE06 single point (10 atoms, 4×4×4 k-mesh, spin-polarised): 15 s on 16 vCPUs (AMD EPYC)."]}}